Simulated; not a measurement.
{"formula": "C32H40N2S2", "space_group": "P-1", "property": "Bader charges", "method": {"name": "r²SCAN+rVV10, with Bader's analysis of the density", "program": "our DFT code", "known_error": "In our tests on over 100 crystals, our DFT code's and VASP's mean charges of an element differed by 0.01 e in the median, and by about 0.3 e at most, in perchlorates, where our DFT code's match a calculation with all the electrons."}, "notes": ["Sites are numbered by element in the order of the structure's list, and are given only where an element's atoms differ by 0.05 e or more.", "A Bader charge is not an oxidation state: in a salt it's usually smaller, and in an alloy it also counts how the atoms share the space.", "Our own script averages the atoms' charges, and gives any maximum of the density on a bond between two like atoms of a non-metal or metalloid to those atoms."], "caution": "The crystal's structure or ground state is in some doubt; see the notes after the results.", "structure": {"cell": {"a": 5.787, "b": 10.785, "c": 11.81, "alpha": 65.13, "beta": 85.1, "gamma": 82.45}, "sites": [["C", "2i", -0.0008, 0.2437, 0.0518], ["C", "2i", 0.0376, 0.6574, 0.0688], ["C", "2i", 0.0985, 0.5491, 0.7417], ["C", "2i", 0.1062, 0.4541, 0.3291], ["C", "2i", 0.114, 0.3423, 0.4617], ["C", "2i", 0.1214, 0.4388, 0.8723], ["C", "2i", 0.1365, 0.0326, 0.3181], ["C", "2i", 0.1973, 0.2426, 0.1123], ["C", "2i", 0.2387, 0.963, 0.4352], ["C", "2i", 0.249, 0.1439, 0.2385], ["C", "2i", 0.3115, 0.4301, 0.9417], ["C", "2i", 0.3175, 0.3469, 0.5328], ["C", "2i", 0.3262, 0.2394, 0.667], ["C", "2i", 0.4295, 0.021, 0.4468], ["C", "2i", 0.4591, 0.8659, 0.1314], ["C", "2i", 0.4668, 0.7555, 0.2642], ["H", "2i", -0.0149, 0.0019, 0.2927], ["H", "2i", 0.0505, 0.6478, 0.4876], ["H", "2i", 0.0879, 0.6497, 0.7455], ["H", "2i", 0.0977, 0.5546, 0.3325], ["H", "2i", 0.1263, 0.8298, 0.9015], ["H", "2i", 0.1271, 0.2413, 0.4588], ["H", "2i", 0.1917, 0.6555, 0.1157], ["H", "2i", 0.1746, 0.8735, 0.51], ["H", "2i", 0.164, 0.2521, 0.7184], ["H", "2i", 0.2613, 0.5422, 0.6885], ["H", "2i", 0.27, 0.4423, 0.2788], ["H", "2i", 0.3104, 0.4497, 0.5316], ["H", "2i", 0.3356, 0.1367, 0.6678], ["H", "2i", 0.3043, 0.8679, 0.0836], ["H", "2i", 0.3056, 0.7675, 0.3162], ["H", "2i", 0.3877, 0.1497, 0.9238], ["H", "2i", 0.437, 0.5056, 0.9018], ["H", "2i", 0.4813, 0.333, 0.483], ["H", "2i", 0.4574, 0.9674, 0.1312], ["H", "2i", 0.4753, 0.6535, 0.2638], ["N", "2i", 0.3504, 0.3363, 0.057], ["S", "2i", 0.4863, 0.1612, 0.3089]], "relaxed_in": "r²SCAN+rVV10", "starting_structure": "a measured one from the Crystallography Open Database"}, "values": {"mean_charges_e": {"C": 0.05, "H": 0.01, "N": -1.29, "S": 0.25}, "charges_of_unlike_sites_e": {"C1": -0.03, "C2": -0.03, "C3": 0.02, "C4": 0.03, "C5": 0.03, "C6": -0.01, "C7": 0.0, "C8": 0.56, "C9": 0.0, "C10": -0.22, "C11": 0.56, "C12": 0.03, "C13": 0.03, "C14": -0.21, "C15": -0.01, "C16": 0.04, "H1": 0.07, "H2": -0.02, "H3": 0.03, "H4": -0.01, "H5": 0.06, "H6": -0.01, "H7": 0.07, "H8": 0.07, "H9": -0.02, "H10": 0.01, "H11": 0.0, "H12": -0.01, "H13": -0.01, "H14": -0.01, "H15": -0.02, "H16": 0.01, "H17": 0.08, "H18": -0.02, "H19": 0.01, "H20": -0.02}, "mean_basin_volumes_Å3": {"C": 9.4, "H": 6.6, "N": 15.9, "S": 24.4}}, "ground_state": {"method": "r²SCAN+rVV10", "program": "our DFT code", "energy_above_hull_meV_per_atom": 115, "magnetic_order": "none"}, "notes_on_the_results": {"notes": ["The basins leave out 2% of the cell, where the density is under 0.001 electrons per bohr³.", "The remaining notes are on the crystal's structure and ground state.", "Its volume ends 6% smaller than in the measured structure from which it began. The calculation leaves out thermal and zero-point expansion.", "In our tests on crystals of molecules, so narrow a gap in r²SCAN+rVV10 was typically 25 to 40% narrower than HSE06's, which may itself be too narrow."]}, "run_times": {"this_property": ["Our DFT code, r²SCAN+rVV10 single point with Bader charges (76 atoms, 72 k-points): 70 s on 16 vCPUs (Intel Xeon)."]}}